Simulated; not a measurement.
{"formula": "K3Mg2CdF9", "space_group": "P-3m1", "property": "refractive index and optical absorption", "method": {"name": "r²SCAN by independent particles, moved to HSE06's gap, without excitons, local fields, phonons or spin–orbit coupling", "program": "dft", "known_error": "In our tests on 54 crystals with direct gaps over 1.2 eV, it missed the refractive index measured below the gap by 3% on average, while Abbe numbers were about a quarter too high, and absorption near the edge was often only half the measured."}, "notes": ["The onsets rest on HSE06's gap, which is too narrow in such halides, and leave out excitons, which lower a real edge and so take back part of that error. In our tests on five, that gap lay from 1.5 eV under the measured edge of absorption to 0.3 above it.", "The remaining notes are on the crystal's structure and ground state.", "The gap of a halide in r²SCAN is typically 25 to 35% too narrow, by our tests."], "structure": {"cell": {"a": 5.796, "c": 7.154}, "sites": [["K", "1a", 0, 0, 0], ["K", "2d", "1/3", "2/3", 0.3319], ["Mg", "2d", "1/3", "2/3", 0.8468], ["Cd", "1b", 0, 0, 0.5], ["F", "3e", 0.5, 0, 0], ["F", "6i", 0.1754, 0.8246, 0.683]], "relaxed_in": "r²SCAN", "starting_structure": "a calculated one from the Alexandria database"}, "values": {"refractive_index_at_long_wavelengths": 1.43, "electronic_permittivity": 2.05, "refractive_index_at_589_nm": 1.44, "birefringence_at_long_wavelengths": 0.002, "birefringence_at_589_nm": 0.002, "abbe_number": 110, "onset_of_direct_absorption_at_1_per_μm_eV": 8.22, "onset_above_band_gap_eV": 0.54, "onset_of_direct_absorption_at_10_per_μm_eV": 8.61, "direct_absorption_at_589_nm_per_μm": 0, "efficiency_of_an_ideal_solar_cell_0.5_μm_thick_by_direct_absorption_percent": 0.0}, "ground_state": {"method": "r²SCAN", "program": "dft", "energy_above_hull_meV_per_atom": 10, "magnetic_order": "none"}, "notes_on_the_results": {"notes": ["Every transition is moved up by 1.36 eV, which makes the least direct gap 7.74 eV, as in HSE06. The band gap in HSE06 is 7.68 eV, and without phonons nothing is absorbed between the two.", "The transition across r²SCAN's least direct gap, at Γ, is forbidden or nearly so: its Kane energy 2|p|²/m is under 0.01 eV. The first transition at that point whose mean Kane energy is 1 eV or more lies 0.62 eV higher.", "Direct absorption that is under 1 per μm, but can still matter in a thick piece, begins at the least direct gap of 7.74 eV.", "Some polarisation reaches 1 per μm at 8.19 eV, and at 8.33 eV all of them do, a spread of 0.14 eV. By axis, it is first reached at 8.19 eV across c and 8.33 eV along c.", "Up to 15 eV, the mean ε₂, smoothed by 0.1 eV, has peaks of 0.77 at 9.7 eV and 1.9 at 13.2 eV."]}, "run_times": {"this_property": ["HSE06 single point with band energies (15 atoms, 36 k-points, bands at 3 k-points): 15 s on 16 vCPUs (Intel Xeon).", "r²SCAN single point with independent-particle optics (15 atoms, 100 k-points, 114 bands, k·p interpolation between the k-points): 47 s on 4 vCPUs (Intel Xeon).", "r²SCAN single point with independent-particle optics (15 atoms, 100 k-points, 1 k-point for the optics, 32 empty bands): 19 s on 4 vCPUs (Intel Xeon).", "Together these used 8.4 vCPU-minutes."]}}